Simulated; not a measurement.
{"formula": "RbK4Cl5", "space_group": "C2/m", "property": "refractive index and optical absorption", "method": {"name": "r²SCAN+rVV10 by independent particles, moved to HSE06's gap, without excitons, local fields, phonons or spin–orbit coupling", "program": "dft", "known_error": "In our tests on 54 crystals with direct gaps over 1.2 eV, it missed the refractive index measured below the gap by 3% on average, while Abbe numbers were about a quarter too high, and absorption near the edge was often only half the measured."}, "notes": ["The onsets rest on HSE06's gap, which is too narrow in such halides, and leave out excitons, which lower a real edge and so take back part of that error. In our tests on five, that gap lay from 1.5 eV under the measured edge of absorption to 0.3 above it.", "The remaining notes are on the crystal's structure and ground state.", "The gap of a halide in r²SCAN+rVV10 is typically 25 to 35% too narrow, by our tests."], "values": {"refractive_index_at_long_wavelengths": 1.54, "electronic_permittivity": 2.39, "refractive_index_at_589_nm": 1.56, "birefringence_at_long_wavelengths": 0.0, "birefringence_at_589_nm": 0.0, "abbe_number": 51, "onset_of_direct_absorption_at_1_per_μm_eV": 6.54, "onset_above_band_gap_eV": 0.01, "onset_of_direct_absorption_at_10_per_μm_eV": 7.27, "direct_absorption_at_589_nm_per_μm": 0, "efficiency_of_an_ideal_solar_cell_0.5_μm_thick_by_direct_absorption_percent": 0.0}, "structure": {"cell": {"a": 14.774, "b": 4.449, "c": 10.917, "beta": 119.54}, "sites": [["Rb", "2a", 0, 0, 0], ["K", "4i", 0.2016, 0, 0.7966], ["K", "4i", 0.4019, 0, 0.5999], ["Cl", "2c", 0, 0, 0.5], ["Cl", "4i", 0.2024, 0, 0.3074], ["Cl", "4i", 0.3945, 0, 0.1047]], "relaxed_in": "r²SCAN+rVV10", "starting_structure": "a calculated one from the Alexandria database"}, "ground_state": {"method": "r²SCAN+rVV10", "program": "dft", "energy_above_hull_meV_per_atom": 4, "magnetic_order": "none"}, "notes_on_the_results": {"notes": ["Every transition is moved up by 0.80 eV, which makes the least direct gap 6.53 eV, as in HSE06. That is also its band gap.", "The transition across r²SCAN+rVV10's least direct gap, at Γ, is allowed: its Kane energy 2|p|²/m is 6.73 eV, as a mean over polarisations. That is summed over the 3 transitions within about 0.03 eV of the lowest.", "Up to 14 eV, the mean ε₂, smoothed by 0.1 eV, has peaks of 4.0 at 9.3 eV and 4.5 at 11.8 eV."]}, "run_times": {"this_property": ["HSE06 single point with band energies (10 atoms, 24 k-points, bands at 3 k-points): 14 s on 16 vCPUs (AMD EPYC).", "r²SCAN+rVV10 single point with independent-particle optics (10 atoms, 81 k-points, 100 bands, k·p interpolation between the k-points): 44 s on 4 vCPUs (AMD EPYC).", "r²SCAN+rVV10 single point with independent-particle optics (10 atoms, 81 k-points, 1 k-point for the optics, 34 empty bands): 21 s on 4 vCPUs (AMD EPYC).", "Together these used 8.1 vCPU-minutes."]}}